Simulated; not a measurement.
{"formula": "BaP5", "space_group": "P2_1/m", "property": "plasma frequency and Fermi velocity", "method": {"name": "r²SCAN+rVV10", "program": "The DFT code and BoltzTraP2 26.3.1", "known_error": "In our tests on 28 metals, its plasma frequencies missed the measured ones by 13% in the median and were mostly too high, most of all in the magnets Fe and FeSn, at 1.7 and 2.6 times the measured."}, "notes": ["BoltzTraP2 interpolated the bands from 1573 irreducible k-points. The sums over the Fermi surface are at 300 K, without spin–orbit coupling. The plasma frequency is Drude's, unscreened. All electrons are taken to have one mean free path λ, which isn't calculated. Correlations that make electrons heavier are left out."], "structure": {"cell": {"a": 5.315, "b": 9.767, "c": 5.808, "beta": 105.8}, "sites": [["Ba", "2e", 0.066, 0.25, 0.3867], ["P", "2e", 0.3207, 0.25, 0.947], ["P", "4f", 0.3359, 0.5575, 0.4001], ["P", "4f", 0.3868, 0.5896, 0.0365]], "relaxed_in": "r²SCAN+rVV10", "starting_structure": "a calculated one from the Alexandria database"}, "values": {"plasma_frequency_eV": 1.92, "rms_fermi_velocity_1e5_m_per_s": 3.21, "resistivity_times_mean_free_path_1e-16_ohm_m2": 46.1, "lowest_plasma_frequency_eV": 0.96, "highest_plasma_frequency_eV": 2.76, "resistivity_times_mean_free_path_along_best_axis_1e-16_ohm_m2": 25.1, "resistivity_times_mean_free_path_along_worst_axis_1e-16_ohm_m2": 125}, "ground_state": {"method": "r²SCAN+rVV10", "program": "dft", "energy_above_hull_meV_per_atom": 82, "magnetic_order": "none"}, "notes_on_the_results": {"notes": ["The plasma frequency is 2.76 eV along b, 1.58 at 7° from a and 0.96 at 7° from the normal to the ab plane, with a root mean square of 1.92. On their own k-mesh, these sums have 0.33 states per eV and atom at the Fermi level.", "The resistivity times λ is 25.1 × 10⁻¹⁶ Ω m² along b, 58.3 at 7° from a and 125 at 7° from the normal to the ab plane, with a harmonic mean of 46.1."]}, "run_times": {"this_property": ["r²SCAN+rVV10 single point with band energies, 7 runs (12 atoms, 168 k-points): from 10 s (bands at 86 k-points) to 40 s (bands at 1,573 k-points) on 16 vCPUs (AMD EPYC), summing to 2.0 min.", "BoltzTraP2, band interpolation and Boltzmann transport, 4 runs (12 atoms, 4 bands): from 2 s (86 irreducible k-points) to 8 s (1,573 irreducible k-points) on 4 vCPUs (AMD EPYC), summing to 15 s.", "Together these used 34 vCPU-minutes."]}}